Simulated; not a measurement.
{"formula": "Tl3Bi2ScTe6", "space_group": "C2/m", "property": "electric field gradients and quadrupole couplings", "method": {"name": "r²SCAN+rVV10", "program": "dft", "known_error": "In our tests on 74 crystals, 83 quadrupole couplings of various elements lay typically 10% from the measured ones, and within 25% four times in five, though small ones can be far off."}, "notes": ["The gradients are for atoms at rest. Vzz is the tensor's principal value of largest size. A coupling is the size of eQVzz/h, for the isotope's tabulated quadrupole moment Q (Stone, IAEA, INDC(NDS)-0833, 2021, and for Bi arXiv:2503.19488). A site's number counts its element's sites in the structure's order. The gradients are calculated with harder PAW data than usual, which can change the gradients at elements other than Bi by about a tenth.", "Spin–orbit coupling is left out, which can move the gradients at and beside Tl, Bi and Te. In our tests it moved some heavy elements' by next to nothing, and Bi's in Bi₂Se₃ by over half.", "The remaining notes are on the crystal's structure and ground state.", "The ground state's two gaps alone don't show whether spin–orbit coupling has inverted the bands.", "Without spin–orbit coupling, the gap in r²SCAN+rVV10 of a compound of Pb, Bi or Po can be far wider than the real one, as it is in PbTe and Bi₂Te₃.", "With spin–orbit coupling a gap in r²SCAN+rVV10 is usually too narrow, unless the bands are inverted, so it needn't be nearer the real one than the gap without."], "caution": "Some of these results are doubtful; see the notes after them.", "values": {"sites": {"Tl1": {"Vzz_1e21_V_per_m2": 6.78, "asymmetry": 0.85}, "Tl2": {"Vzz_1e21_V_per_m2": -5.26, "asymmetry": 0.3}, "Bi": {"Vzz_1e21_V_per_m2": -4.24, "asymmetry": 0.02, "Vzz_axis": "at 55° to its shortest bond (to Te)", "isotope": "209Bi", "quadrupole_coupling_size_MHz": 43.3, "highest_NQR_line_MHz": 7.22}, "Sc": {"Vzz_1e21_V_per_m2": 0.162, "asymmetry": 0.73, "isotope": "45Sc", "quadrupole_coupling_size_MHz": 0.864, "highest_NQR_line_MHz": 0.174}, "Te1": {"Vzz_1e21_V_per_m2": -19.8, "asymmetry": 0.08}, "Te2": {"Vzz_1e21_V_per_m2": -19.1, "asymmetry": 0.04}}}, "structure": {"cell": {"a": 7.68, "b": 13.301, "c": 8.305, "beta": 107.93}, "sites": [["Tl", "2a", 0, 0, 0], ["Tl", "4g", 0, 0.3283, 0], ["Bi", "4h", 0, 0.1656, 0.5], ["Sc", "2d", 0, 0.5, 0.5], ["Te", "4i", 0.2563, 0, 0.7178], ["Te", "8j", 0.2298, 0.3415, 0.7154]], "relaxed_in": "r²SCAN+rVV10", "starting_structure": "a calculated one from the Alexandria database"}, "ground_state": {"method": "r²SCAN+rVV10", "program": "dft", "energy_above_hull_meV_per_atom": 4, "magnetic_order": "none"}, "notes_on_the_results": {"notes": ["By Löwdin's projections, Bi's p orbital along the axis of Vzz holds 0.85 electrons, and the two across it 0.84 each on average. These counts move charge from anions to cations, so they compare only between sites with like neighbours, and to about 0.03 electron. In our tests an imbalance of under 0.2 electron followed the gradient poorly.", "Where the asymmetry is near 1, Vzz's sign and axis say little."]}, "run_times": {"this_property": ["r²SCAN+rVV10 single point with electric field gradients (12 atoms, 100 k-points, 800 eV cutoff): 48 s on 16 vCPUs (Intel Xeon).", "r²SCAN+rVV10 single point (12 atoms, 100 k-points): 19 s on 16 vCPUs (Intel Xeon).", "Together these used 18 vCPU-minutes."]}}